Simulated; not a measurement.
{"formula": "CaSnO3", "space_group": "Pnma", "property": "point defect", "of": {"defect": "N on O's site", "site": ["O", "8d", 0.2013, 0.5543, 0.6979]}, "method": {"name": "HSE06 supercell at one k-point, with the atoms held where r²SCAN left them after a search in PBEsol, and corrected for its size", "program": "VASP 6.6.1, with our DFT code for the band gap and the permittivities, and pydefect 0.10.1 for the correction", "known_error": "Only two deep acceptors' levels were checked, which were 0.06 and 0.13 eV deeper than measured."}, "notes": ["Each charge's spin was chosen in PBEsol, at a k-point that splits degenerate levels, so a higher one may be the true one. Only the nearest neighbours are listed, so longer bonds may be left out.", "The remaining notes are on the crystal's structure and ground state.", "The gap in r²SCAN is typically 20 to 30% too narrow, by our tests."], "caution": "Some of these results are doubtful; see the notes after them.", "values": {"host_band_gap_eV": 4.19, "stable_charges": [3, 2, 0, -1], "transition_levels": [{"charges": "+3/+2", "above_valence_band_eV": 0.89, "below_conduction_band_eV": 3.3}, {"charges": "+2/0", "above_valence_band_eV": 1.64, "below_conduction_band_eV": 2.55}, {"charges": "0/-1", "above_valence_band_eV": 2.57, "below_conduction_band_eV": 1.62}]}, "structure": {"cell": {"a": 5.684, "b": 7.894, "c": 5.513}, "sites": [["Ca", "4c", 0.0533, 0.25, 0.4859], ["Sn", "4a", 0, 0, 0], ["O", "4c", 0.4614, 0.25, 0.6036], ["O", "8d", 0.2013, 0.5543, 0.6979]], "relaxed_in": "r²SCAN", "starting_structure": "a measured one from the Crystallography Open Database"}, "ground_state": {"method": "r²SCAN", "program": "our DFT code", "energy_above_hull_meV_per_atom": 0, "magnetic_order": "none"}, "notes_on_the_results": {"notes": ["Charges from +3 to −1 were calculated, in a supercell of 80 atoms whose images lie 11.0 Å apart. There, at one mean-value k-point, away from Γ, VASP relaxed 17 defect structures with PBEsol, and then, with r²SCAN, the best at each charge that the defect held. A relaxation stops, often at its first step in the second functional, once it is predicted to gain under 4 meV more in the first or 8 meV in the second, and that gain is counted. One that runs out of steps may have up to 50 meV left. The size correction (after Kumagai and Oba) uses a static permittivity of 14 to 21 by axis. Of two sites it is on the one that is lowest at a charge of −1, by 0.06 eV in PBEsol. Its other charges were started only there, and on another site its levels may differ.", "VASP then ran HSE06 on five of the defect's structures and on the perfect cell, with the atoms held. Those are the states that were stable in r²SCAN or might become so, and the hybrid hasn't tested any other charge. The valence-band top is the perfect cell's highest level, moved by r²SCAN's step from its k-point to the true top, and the gap of 4.2 eV is HSE06's by our DFT code. These values leave out spin–orbit coupling, which hardly changes the ground state's gap.", "As the Fermi level rises through the gap, the defect's charge goes from +3 to +2, then 0, then −1. (+3/+2) lies 0.89 eV above the valence-band top and 3.30 eV below the conduction-band bottom. (+2/0) lies 1.64 eV above the valence-band top and 2.55 eV below the conduction-band bottom. It takes more than one electron at once (negative U), and there the charge +1 lies 0.11 eV higher. (0/−1) lies 2.57 eV above the valence-band top and 1.62 eV below the conduction-band bottom.", "Counting from the valence-band top, the study from r²SCAN's energies, in the same gap, has (+3/+2) at 0.91 eV; (+2/+1) at 1.42 eV; (+1/0) at 1.57 eV; (0/−1) at 2.62 eV.", "At a charge of −1, it has 2 Sn at 2.02 Å and 3 Ca at 2.32 to 2.70 Å, where O had 2 Sn at 2.06 Å and 3 Ca at 2.35 to 2.80 Å. At a charge of 0, with one unpaired electron and 81% of the atoms' spin on one N, it has 2 Sn at 2.09 Å and 3 Ca at 2.37 to 2.85 Å, where O had 2 Sn at 2.06 Å and 3 Ca at 2.35 to 2.80 Å. At a charge of +2, with one unpaired electron and 67% of the atoms' spin on one N, it has 1 O at 1.40 Å, 2 Sn at 2.16 to 2.19 Å and 1 Ca at 2.73 Å, where O had 2 Sn at 2.06 Å and 3 Ca at 2.35 to 2.80 Å (of which 2 Ca are now 2.87 Å away), and lies 0.5 Å off the site, and one O atom has moved 1.1 Å towards the defect's site. At a charge of +3, with two unpaired electrons and 86% of the atoms' spin on one N and one O, it has 1 O at 1.28 Å, 1 Sn at 2.25 Å and 1 Ca at 2.63 Å, where O had 2 Sn at 2.06 Å and 3 Ca at 2.35 to 2.80 Å (of which 2 Ca are now 3.08 to 3.21 Å away and 1 Sn is now 2.36 Å away), and lies 0.8 Å off the site, and one O atom has moved 0.9 Å towards the defect's site.", "At a charge of +3, HSE06 leaves a force of 1.0 eV/Å, net of any in the perfect cell, on an atom, so that state might gain up to some tenths of an eV by relaxing.", "HSE06 often makes so wide a gap too narrow, by a few tenths of an eV or, in the widest, by over 2 eV, so levels may lie further from one edge or both than is given, and one just inside the true gap may be missed."]}, "run_times": {"this_property": ["Our DFT code, r²SCAN single point (20 atoms, 36 k-points): 11 s on 4 vCPUs (AMD EPYC).", "Our DFT code, HSE06 single point with band energies (20 atoms, 24 k-points, bands at 3 k-points): 56 s on 16 vCPUs (AMD EPYC).", "Our DFT code, r²SCAN single point with band energies (20 atoms, 90 k-points, bands at 4 k-points): 15 s on 4 vCPUs (AMD EPYC).", "Our DFT code, r²SCAN DFPT Γ-point phonons, permittivity and Born charges with their ground state (20 atoms, 36 k-points, further k-points of its own for the field's response): 36 s on 16 vCPUs (AMD EPYC).", "pydefect, finite-size charge corrections, 23 runs: 1 to 3 s each on 4 vCPUs (AMD EPYC), summing to 54 s.", "Its runs, timed or not, include those on the perfect crystal, and the semilocal search for the defect's structures."]}}